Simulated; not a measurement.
{"formula": "Cs2CeCu2Se4", "space_group": "C2/m", "property": "refractive index and optical absorption", "method": {"name": "r²SCAN+rVV10 by independent particles, moved to HSE06's gap, without excitons, local fields, phonons or spin–orbit coupling", "program": "dft", "known_error": "In our tests on 54 crystals with direct gaps over 1.2 eV, it missed the refractive index measured below the gap by 3% on average, while Abbe numbers were about a quarter too high, and absorption near the edge was often only half the measured."}, "notes": ["The onsets share the error of HSE06's gap. In our three tests on gaps that end in an empty f level, HSE06 without spin–orbit coupling lay 0 to 1.1 eV above the measured optical gap.", "Coordinates of k are in the reciprocal axes of the conventional cell.", "The remaining notes are on the crystal's structure and ground state.", "r²SCAN leaves the 4f electron of trivalent Ce at the Fermi level, which can make an insulator a metal. A partly filled 4f shell has several states in r²SCAN, and a calculation can end in one that is up to 0.1 eV per atom above the lowest.", "r²SCAN+rVV10 puts Cu's and Ag's filled d levels too high, so such a compound's gap is typically 0.6 to 1.1 eV too narrow, and can close."], "caution": "Some of these results are doubtful; see the notes after them.", "structure": {"cell": {"a": 15.109, "b": 4.163, "c": 8.326, "beta": 108.1}, "sites": [["Cs", "4i", 0.1402, 0, 0.5603], ["Ce", "2a", 0, 0, 0], ["Cu", "4i", 0.324, 0, 0.018], ["Se", "4i", 0.1969, 0, 0.1527], ["Se", "4i", 0.4784, 0, 0.2251]], "relaxed_in": "r²SCAN+rVV10", "starting_structure": "a calculated one from the Alexandria database"}, "values": {"refractive_index_at_long_wavelengths": 2.63, "electronic_permittivity": 6.9, "refractive_index_at_589_nm": 2.92, "refractive_index_at_589_nm_by_polarisation": {"perpendicular to the ab plane": 2.5, "along b": 2.87, "along a": 3.39}, "birefringence_at_long_wavelengths": 0.578, "birefringence_at_589_nm": 0.889, "abbe_number": null, "onset_of_direct_absorption_at_1_per_μm_eV": 1.37, "onset_above_band_gap_eV": 0.24, "onset_of_direct_absorption_at_10_per_μm_eV": 1.94, "direct_absorption_at_589_nm_per_μm": 16, "efficiency_of_an_ideal_solar_cell_0.5_μm_thick_by_direct_absorption_percent": 25.4}, "ground_state": {"method": "r²SCAN+rVV10", "program": "dft", "energy_above_hull_meV_per_atom": 0, "magnetic_order": "none"}, "notes_on_the_results": {"notes": ["Every transition is moved up by 1.02 eV, which makes the least direct gap 1.37 eV, as in HSE06. The band gap in HSE06 is 1.13 eV, and without phonons nothing is absorbed between the two.", "The transition across r²SCAN+rVV10's least direct gap, at the zone-boundary point k = (0, 0, 0.5), is forbidden or nearly so: its Kane energy 2|p|²/m is under 0.01 eV. The first transition at that point whose mean Kane energy is 1 eV or more lies 2.81 eV higher.", "Some polarisation reaches 1 per μm at 1.37 eV, and at 1.68 eV all of them do, a spread of 0.31 eV. The first polarisation lies along b and the last nearly perpendicular to the ab plane, 90° apart.", "Up to 8 eV, the mean ε₂, smoothed by 0.1 eV, has peaks of 5.4 at 2.5 eV and 5.6 at 5.1 eV.", "Light of 589 nm lies above the direct gap, so the index there is the real part of a complex one, which we haven't tested and which can change fast with the wavelength. The mean index doesn't rise from 656 nm to 486, where it is 3.15 and 2.79, so it has no Abbe number.", "Sunlight (AM1.5G) offers 43.5 mA/cm² above the band gap of 1.13 eV, of which a film 500 nm thick on a mirror, with no reflection at its front, absorbs 33.4 by direct transitions. With only the radiative loss of a perfect absorber with that gap, a film's efficiency would be 25.4%. That is as uncertain as the absorption near the edge.", "The shift exceeds the gap that it corrects, so the strength of the absorption near the edge is uncertain. r²SCAN+rVV10 misplaces the f levels of Ce, so the transitions from or to them are unreliable.", "Spin–orbit coupling, which is left out, narrows the least direct gap by 0.10 eV, and may move the onsets by as much.", "The remaining notes are on the crystal's structure and ground state.", "Its Ce comes out tetravalent, with no moment, which is doubtful in a compound without N, O, F or Cl: in our tests Ce was trivalent in all 30 such compounds that had a gap and a measured structure, though most of their formulas ask for that. So the real crystal, if it exists, may have moments on Ce, and then a narrower gap or none, whatever the method's usual error."]}, "run_times": {"this_property": ["HSE06 single point with band energies (9 atoms, 80 k-points, bands at 4 k-points): 2.7 min on 16 vCPUs (AMD EPYC).", "r²SCAN+rVV10 single point with independent-particle optics (9 atoms, 144 k-points, 72-point k-mesh for the optics, 123 bands, k·p interpolation between the k-points): 43 s on 4 vCPUs (AMD EPYC).", "r²SCAN+rVV10 single point with independent-particle optics (9 atoms, 144 k-points, 1 k-point for the optics, 25 empty bands): 42 s on 4 vCPUs (AMD EPYC).", "Together these used 49 vCPU-minutes."]}}